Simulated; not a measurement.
{"formula": "BaGd2CuO5", "space_group": "Pnma", "property": "a calculation that gave no result", "of": "the electronic and static permittivities, Born charges and optical vibrations at Γ", "method": {"name": "the dielectric response, starting from the crystal as relaxed in r²SCAN0", "program": "our DFT code", "in_general": "Perturbation theory gives the electronic permittivity and, except in most magnets, the Born charges. Where it can't take the ground state's functional, another stands in. Harmonic vibrations give the ions' part. Against measurements, r²SCAN's electronic permittivity was typically 5% off (HSE06's 2%), at worst 31% high or 66% low, and the top frequency 3%. Across 120 crystals, r²SCAN's static permittivity was typically 4% off below 20, and 21% above. Our DFT code gives the electrons' response and force constants. A repeat uses VASP. Our own scripts take slopes where runs give only forces or Berry phases, impose symmetry and sum rules, find the modes, and apply Gonze and Lee's formulas."}, "notes": ["Its times may leave out other runs that it had begun."], "structure": {"cell": {"a": 12.268, "b": 5.7, "c": 7.206}, "sites": [["Ba", "4c", 0.0945, 0.25, 0.0692], ["Gd", "4c", 0.2113, 0.25, 0.6149], ["Gd", "4c", 0.426, 0.25, 0.8949], ["Cu", "4c", 0.3402, 0.25, 0.286], ["O", "4c", 0.401, 0.25, 0.5765], ["O", "8d", 0.0677, 0.5102, 0.6673], ["O", "8d", 0.228, 0.0075, 0.352]], "relaxed_in": "r²SCAN0", "starting_structure": "a calculated one from the Materials Project"}, "notes_on_the_results": {"notes": ["The electrons settled in another magnetic state."]}, "run_times": {"this_calculation": ["Our DFT code, r²SCAN single point (36 atoms, 16 k-points, spin-polarised): 80 s on 4 vCPUs (Intel Xeon).", "Our DFT code, r²SCAN single point (36 atoms, 105 k-points, spin-polarised): 3.5 min on 16 vCPUs (Intel Xeon).", "Our DFT code, r²SCAN relaxation (36 atoms, 16 k-points, spin-polarised, 6 steps): 2.5 min on 16 vCPUs (Intel Xeon).", "Our DFT code, r²SCAN single point with band energies, 3 runs (36 atoms, 105 k-points, spin-polarised): from 99 s (bands at 31 k-points) to 2.6 min (bands at 77 k-points) on 16 vCPUs, summing to 6.6 min.", "Our DFT code, r²SCAN single point with Berry-phase polarisation, 16 runs (36 atoms, 60 k-points, spin-polarised): 4.0 to 16 min each on 16 vCPUs, summing to 2.6 h.", "Our DFT code, r²SCAN single point with Berry-phase polarisation, with its SCF unconverged (36 atoms, 60 k-points, spin-polarised): 13 min on 16 vCPUs (Intel Xeon).", "Together these used 48 vCPU-hours."]}}